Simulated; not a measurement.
{"material": "amorphous SiO₂/largely crystalline HfO₂ with an oxide layer of Pb", "family": "dipole layers between amorphous silica and largely crystalline hafnia", "design": {"dopant": "Pb", "codopant": null, "share": 50}, "added_cations_1e14_per_cm2": {"Pb": 7.26}, "method": "Learned potentials made this structure. NEP89 quenched the two films, and PET-MAD relaxed them, and then, with every mass set to 25 u, melted the middle of the stack at 5000 K, held it at 3200 K for 4.5 ps, cooled it to 1400 K in 9 ps and then to 100 K, and relaxed it. r²SCAN at 500 eV (PAW, Γ point, dipole correction) then relaxed it for up to 12 steps, towards 0.12 eV/Å. Atoms tagged 0 stayed where the potentials put them, and those tagged 2 moved as one body. The undoped stacks' and crystalline oxides' values were calculated beforehand in the DFT code, with the same PAW files. A threshold shift is the vacuum step of a blank, which is the same stack with a layer of HfO₂, less this stack's.", "check_against_measurements": "This method missed its check: for six elements, differences between mean shifts were 0.32 V off, where 0.25 was allowed and predicting no change gives 0.44. That supports a large change's direction, and not its size. The other quantities are unchecked. No measured shift was compared for Pb.", "limits": "There is no silicon channel, gate metal or fixed charge, and the layer was put at the interface by hand. The potentials have no explicit long-range electrostatics. PET-MAD's energies favour large dipoles more than r²SCAN's do, so it probably exaggerates differences between layers. The slab's free faces can set its gap. The melt's height is fixed by an assumed volume for each oxide, which the added thickness mostly repeats.", "note": "This is one small glass. Its step scatters from glass to glass by 0.6 to 1.2 V, depending on the layer, so only the mean of many is a prediction. A state's shares are as the DFT code divides it among the atoms, and another division would give other shares.", "zero_of_the_shifts": "The blank only adds HfO₂ to HfO₂, which should shift nothing, yet its vacuum step lies 0.26 ± 0.05 V from that of the stack with no layer, for an unknown cause. So the zero of these shifts is unsure by about that much, and those from the blank were mostly more negative than the measured ones.", "threshold_shift_of_all_cells_V": {"mean": -0.876, "standard_error": 0.071, "cells": 128, "mean_from_the_stack_with_no_layer": -0.611}, "r2SCAN": {"vacuum_step_hafnia_less_silica_eV": 2.317, "slab_gap_eV": 0.883, "highest_filled_state_shares": {"O": 0.8, "Si": 0.0, "Hf": 0.04, "Pb": 0.16}, "lowest_empty_state_shares": {"O": 0.39, "Si": 0.03, "Hf": 0.0, "Pb": 0.58}, "threshold_shift_V": -3.051, "largest_force_left_eV_per_angstrom": 0.101, "dopants": {"Pb": {"effective_coordination_number": 3.22, "oxygen_bond_angstrom": 2.29, "share_of_its_oxygens_on_Si": 0.18, "share_of_its_oxygens_on_Hf": 0.77}}, "Si_O_Si_bridges": 46, "oxygens_on_one_Si": 4, "O_O_bonds": 0}, "structure_from_the_learned_potentials": {"cell_angstrom": [10.5, 10.5, 30.0], "elements": "O O Si O O O O O O O Si O O O Si Si O O Si Si O O Si Si O O Si O Si Si O Si Si Si Si Si O Si Si O Si O Si O O O O O Si O O O O O O Si O O O O O O O Si O O Si O O O O O O Hf Hf Hf O O O Hf O O O O O Hf O O O Hf Hf Hf O O O Hf O O O O O Hf O O O O O O O Hf O O O O Hf O Hf O O Hf Hf O O O Hf O O O O O Hf O Hf Hf Hf Hf O Hf O O O Hf O Hf O Pb O Pb O Pb O O Pb O Pb O Pb O Pb Pb", "tags": "1010001011010010111101101000001110001111111110101111000010000010000101112211222121112211111212222121121221212212111112122111222222211112111222211111111111111111", "positions_angstrom": [[8.489, 8.927, 10.2], [10.096, 2.97, 6.277], [1.21, 9.781, 11.502], [10.276, 7.886, 8.4], [8.275, 9.634, 7.757], [0.673, 5.413, 7.519], [8.395, 4.564, 10.675], [6.567, 9.819, 5.612], [1.13, 6.357, 9.971], [1.027, 0.714, 12.23], [7.968, 6.648, 6.626], [5.88, 6.271, 13.07], [10.433, 0.871, 7.822], [6.603, 4.826, 8.618], [6.467, 7.335, 12.029], [10.237, 1.318, 6.267], [2.082, 5.25, 14.861], [8.619, 2.29, 13.309], [8.019, 1.455, 12.1], [2.323, 5.629, 10.778], [8.426, 7.992, 5.77], [2.871, 2.289, 11.262], [5.57, 4.64, 12.925], [3.906, 7.888, 8.176], [3.549, 6.661, 11.063], [9.047, 0.356, 5.643], [1.273, 0.52, 8.653], [5.052, 3.951, 6.796], [8.095, 9.594, 6.144], [8.754, 8.41, 8.709], [5.867, 4.306, 11.303], [3.858, 8.235, 11.126], [2.991, 2.829, 9.739], [2.573, 0.771, 6.113], [4.541, 2.48, 7.247], [5.128, 10.182, 6.277], [2.662, 9.102, 11.797], [1.393, 2.286, 12.027], [8.905, 8.99, 11.785], [7.026, 5.052, 18.615], [6.88, 5.044, 10.242], [6.501, 3.942, 14.004], [2.423, 4.483, 13.533], [2.86, 4.432, 9.802], [1.771, 5.212, 12.211], [2.347, 10.496, 7.548], [6.42, 1.268, 11.884], [4.578, 6.407, 8.027], [9.38, 3.319, 10.253], [0.261, 3.103, 11.13], [6.729, 6.629, 10.591], [8.533, 1.949, 10.568], [7.896, 7.128, 8.195], [5.435, 1.147, 6.959], [3.135, 2.264, 6.451], [9.962, 4.317, 7.239], [8.611, 10.449, 12.323], [4.354, 2.448, 8.854], [2.32, 7.533, 7.937], [6.473, 6.124, 6.269], [8.878, 5.3, 6.516], [1.109, 0.936, 5.432], [4.073, 8.698, 9.581], [0.96, 6.769, 8.413], [9.624, 3.639, 8.686], [4.681, 8.892, 7.162], [5.628, 5.337, 7.42], [1.787, 2.024, 9.03], [3.78, 10.468, 5.353], [0.012, 8.758, 11.924], [1.654, 3.009, 13.448], [1.089, 10.04, 9.895], [5.764, 5.67, 22.636], [7.019, 2.168, 24.218], [8.54, 3.849, 19.386], [6.021, 2.133, 20.515], [8.487, 5.672, 22.823], [5.765, 2.168, 22.636], [5.727, 0.419, 24.592], [3.374, 7.421, 19.398], [5.725, 7.424, 24.592], [3.359, 4.234, 17.247], [4.678, 9.056, 19.043], [1.86, 0.391, 20.713], [0.472, 3.92, 24.584], [9.604, 7.42, 23.111], [4.522, 5.685, 19.167], [7.154, 3.88, 20.87], [7.405, 2.153, 18.853], [3.34, 0.466, 19.176], [8.605, 0.405, 19.15], [7.021, 9.166, 24.218], [7.186, 0.422, 20.753], [3.24, 2.171, 22.832], [5.768, 9.165, 22.634], [9.602, 3.92, 23.11], [0.473, 0.419, 24.585], [7.118, 7.335, 20.299], [8.489, 9.169, 22.824], [4.587, 3.875, 20.993], [9.834, 0.442, 20.91], [4.351, 7.423, 23.122], [3.453, 7.405, 17.145], [8.169, 7.418, 24.641], [2.914, 3.92, 24.644], [4.664, 7.441, 21.022], [5.726, 3.922, 24.593], [1.798, 3.972, 20.729], [8.166, 3.92, 24.636], [1.764, 9.169, 24.217], [9.818, 3.877, 21.024], [0.472, 7.42, 24.585], [3.612, 0.224, 17.194], [9.972, 2.287, 18.952], [6.019, 5.628, 20.491], [7.24, 9.517, 18.677], [0.783, 2.146, 20.541], [0.515, 5.664, 22.628], [0.58, 7.066, 16.762], [1.765, 5.668, 24.216], [7.021, 5.67, 24.217], [1.995, 5.737, 18.862], [4.626, 0.48, 20.857], [8.778, 3.27, 16.08], [9.602, 0.421, 23.112], [3.237, 9.172, 22.832], [2.913, 0.42, 24.647], [3.238, 5.672, 22.83], [0.512, 2.168, 22.63], [8.168, 0.418, 24.639], [4.353, 0.421, 23.123], [1.904, 7.398, 20.77], [2.207, 5.948, 16.784], [0.703, 9.132, 20.518], [6.144, 9.145, 20.447], [4.354, 3.922, 23.12], [2.136, 9.146, 18.941], [3.265, 3.945, 19.33], [9.913, 7.428, 20.978], [0.514, 9.165, 22.63], [8.485, 2.169, 22.823], [1.766, 2.169, 24.216], [2.912, 7.42, 24.645], [0.588, 5.729, 20.495], [9.765, 5.424, 18.984], [4.999, 9.157, 16.794], [4.01, 4.337, 13.223], [0.247, 2.248, 16.824], [4.728, 2.375, 18.923], [8.494, 7.301, 18.377], [7.897, 7.953, 12.524], [9.187, 0.605, 16.994], [0.915, 9.201, 16.967], [10.002, 9.3, 18.869], [5.588, 3.756, 17.173], [2.163, 2.165, 18.962], [7.632, 1.438, 15.751], [5.316, 8.509, 11.817], [8.695, 4.38, 14.167], [6.056, 0.43, 9.986]]}, "structure_after_r2SCAN": {"cell_angstrom": [10.5, 10.5, 30.0], "elements": "O O Si O O O O O O O Si O O O Si Si O O Si Si O O Si Si O O Si O Si Si O Si Si Si Si Si O Si Si O Si O Si O O O O O Si O O O O O O Si O O O O O O O Si O O Si O O O O O O Hf Hf Hf O O O Hf O O O O O Hf O O O Hf Hf Hf O O O Hf O O O O O Hf O O O O O O O Hf O O O O Hf O Hf O O Hf Hf O O O Hf O O O O O Hf O Hf Hf Hf Hf O Hf O O O Hf O Hf O Pb O Pb O Pb O O Pb O Pb O Pb O Pb Pb", "tags": "1010001011010010111101101000001110001111111110101111000010000010000101112211222121112211111212222121121221212212111112122111222222211112111222211111111111111111", "positions_angstrom": [[8.491, 8.936, 10.193], [10.096, 2.97, 6.277], [1.207, 9.732, 11.494], [10.276, 7.886, 8.4], [8.275, 9.634, 7.757], [0.673, 5.413, 7.519], [8.413, 4.575, 10.649], [6.567, 9.819, 5.612], [1.124, 6.348, 9.956], [1.037, 0.654, 12.229], [7.968, 6.648, 6.626], [5.945, 6.154, 13.047], [10.433, 0.871, 7.822], [6.603, 4.826, 8.618], [6.472, 7.289, 12.057], [10.237, 1.318, 6.267], [2.053, 5.246, 14.719], [8.877, 2.446, 13.204], [8.106, 1.509, 12.224], [2.317, 5.596, 10.742], [8.426, 7.992, 5.77], [2.85, 2.234, 11.217], [5.572, 4.535, 12.881], [3.906, 7.888, 8.176], [3.542, 6.619, 11.022], [9.047, 0.356, 5.643], [1.273, 0.52, 8.653], [5.052, 3.951, 6.796], [8.095, 9.594, 6.144], [8.754, 8.41, 8.709], [5.873, 4.246, 11.234], [3.868, 8.191, 11.125], [2.974, 2.816, 9.722], [2.573, 0.771, 6.113], [4.541, 2.48, 7.247], [5.128, 10.182, 6.277], [2.653, 9.048, 11.766], [1.376, 2.226, 12.012], [8.898, 9.0, 11.791], [6.729, 4.709, 18.522], [6.893, 5.043, 10.242], [6.438, 3.747, 13.927], [2.41, 4.421, 13.454], [2.851, 4.417, 9.74], [1.729, 5.112, 12.122], [2.347, 10.496, 7.548], [6.496, 1.325, 12.077], [4.578, 6.407, 8.027], [9.365, 3.302, 10.259], [0.262, 3.002, 11.053], [6.737, 6.622, 10.591], [8.452, 1.951, 10.545], [7.896, 7.128, 8.195], [5.435, 1.147, 6.959], [3.135, 2.264, 6.451], [9.962, 4.317, 7.239], [8.673, 10.479, 12.308], [4.354, 2.448, 8.854], [2.32, 7.533, 7.937], [6.473, 6.124, 6.269], [8.878, 5.3, 6.516], [1.109, 0.936, 5.432], [4.097, 8.67, 9.583], [0.96, 6.769, 8.413], [9.624, 3.639, 8.686], [4.681, 8.892, 7.162], [5.628, 5.337, 7.42], [1.789, 2.031, 8.968], [3.78, 10.468, 5.353], [0.001, 8.717, 11.895], [1.668, 2.945, 13.41], [1.099, 10.035, 9.883], [5.341, 5.193, 22.48], [6.596, 1.691, 24.062], [8.192, 3.391, 19.164], [5.59, 1.71, 20.336], [8.064, 5.195, 22.667], [5.342, 1.692, 22.479], [5.304, -0.058, 24.436], [2.961, 6.951, 19.288], [5.302, 6.948, 24.436], [2.705, 3.755, 17.08], [4.267, 8.583, 18.912], [1.462, -0.111, 20.576], [0.049, 3.444, 24.428], [9.18, 6.943, 22.954], [4.197, 5.176, 18.892], [6.762, 3.392, 20.648], [7.005, 1.658, 18.629], [2.906, -0.071, 19.035], [8.224, -0.091, 19.061], [6.598, 8.69, 24.062], [6.783, -0.005, 20.61], [2.816, 1.694, 22.676], [5.344, 8.688, 22.478], [9.178, 3.443, 22.954], [0.05, -0.057, 24.429], [6.705, 6.906, 20.218], [8.066, 8.692, 22.668], [4.169, 3.433, 20.826], [9.437, -0.05, 20.782], [3.928, 6.946, 22.966], [3.066, 6.942, 17.054], [7.745, 6.942, 24.484], [2.49, 3.444, 24.488], [4.25, 6.903, 20.852], [5.302, 3.446, 24.437], [1.39, 3.475, 20.576], [7.743, 3.443, 24.48], [1.341, 8.692, 24.061], [9.398, 3.405, 20.844], [0.048, 6.943, 24.429], [3.183, -0.277, 17.05], [9.59, 1.757, 18.822], [5.639, 5.163, 20.356], [6.816, 9.067, 18.542], [0.389, 1.653, 20.419], [0.092, 5.187, 22.472], [0.112, 6.631, 16.592], [1.342, 5.191, 24.06], [6.597, 5.193, 24.061], [1.632, 5.327, 18.793], [4.22, 0.044, 20.65], [8.367, 2.973, 16.389], [9.179, -0.056, 22.956], [2.814, 8.696, 22.676], [2.489, -0.056, 24.491], [2.814, 5.195, 22.674], [0.088, 1.691, 22.474], [7.745, -0.058, 24.483], [3.93, -0.056, 22.967], [1.5, 6.951, 20.676], [1.763, 5.562, 16.711], [0.295, 8.645, 20.392], [5.738, 8.709, 20.318], [3.93, 3.446, 22.964], [1.718, 8.644, 18.789], [2.83, 3.435, 19.168], [9.485, 6.944, 20.764], [0.091, 8.689, 22.474], [8.062, 1.692, 22.667], [1.343, 1.693, 24.06], [2.488, 6.944, 24.489], [0.197, 5.247, 20.364], [9.46, 4.911, 18.782], [4.596, 8.688, 16.673], [3.988, 4.302, 13.089], [-0.189, 1.688, 16.696], [4.394, 2.072, 18.68], [8.12, 6.837, 18.337], [7.877, 7.977, 12.522], [8.669, 0.141, 16.883], [0.45, 8.764, 16.821], [9.618, 8.867, 18.712], [5.029, 3.905, 17.06], [1.782, 1.653, 18.827], [6.881, 1.237, 16.362], [5.289, 8.423, 11.875], [8.516, 4.234, 14.612], [6.269, 0.785, 10.068]]}, "run_times": ["melt and quench of 2 cells with the learned potential PET-MAD, 64 runs (160 atoms): 1,930 to 5,071 s each on 4 vCPUs (AMD EPYC, Intel Xeon).", "r²SCAN relaxation, 128 runs (160 atoms): 90 to 915 s each on 16 vCPUs (AMD EPYC, Intel Xeon).", "HSE06 single point, 4 runs (160 atoms): 415 to 471 s each on 16 vCPUs (AMD EPYC)."]}